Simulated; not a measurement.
{"material": "Al(001) on Zr-ended ZrB₂(0001) (aluminium diboride structure)", "family": "metal films on borides", "design": {"metal": "Al(001)", "substrate": "ZrB2(0001):Zr"}, "interface": "Al(001) on Zr-ended ZrB₂(0001) (aluminium diboride structure)", "metal_structure": "fcc", "model": "A clean film on a clean face, at 0 K. It is strained to a common cell with at least six of its atoms to a layer, and never to a smaller one or a multiple of that, even where the two lattices match, so it usually meets the face at many different sites. The work of adhesion is the work to part them, or twice the metal's surface energy if that is less. The contact angle follows from it by the Young–Dupré equation.", "method": "r²SCAN+rVV10 with PAW at 450 eV, in the DFT code. The learned potential PET-MAD searched for the face's reconstruction and the film's placing, and DFT relaxed the lowest that it found, with the ceramic's lower half held and the film's outer layers rigid. There is no dipole correction. Each material's crystal and surface energy, and an insulator's band edges, were calculated once beforehand, and aren't among this design's timed runs.", "check_against_measurements": {"summary": "The work of adhesion was compared with published wetting, mostly read at second hand (Samsonov 1973, Passerone 2006 and 2007, and others). Nearly all is of liquid drops, whose works were divided by 0.78, the median ratio of the liquids' measured tensions to the calculated surface energies. On 18 pairs, changes were 1.21 J/m² off, against 1.36 for predicting none. All 18 were calculated to wet fully, though 13 were measured at over 90°, perhaps on oxidised faces. Each value is then twice the metal's surface energy, whatever the substrate. With one disputed pair, Cu on TiB₂, the method is no better than predicting no change. The height is unchecked. Those pairs are all on TiB₂, ZrB₂ and HfB₂, so the other borides are unchecked, as are films of Sb, Bi and compounds.", "properties": {"work of adhesion": {"bar": "missed, with an error in a change of 1.21 J/m² where at most 0.45 was allowed, and 55% of signs right where 80% were needed", "least_change_taken_as_resolved": "1.3 J/m²"}}}, "work_of_adhesion_J_per_m2": 2.39, "work_to_part_J_per_m2": 3.92, "work_to_part_before_sides_relax_J_per_m2": 3.95, "work_to_part_by_PET_MAD_J_per_m2": 3.61, "given_back_as_sides_relax_J_per_m2": {"film": 0.01, "ceramic": 0.03}, "contact_angle_degrees": 0, "metal_surface_energy_J_per_m2": 1.2, "ceramic_surface_energy_mean_of_both_faces_J_per_m2": 4.35, "first_layer_above_highest_ceramic_atom_angstrom": 2.37, "first_layer_to_nearest_ceramic_atom": {"Al–B": {"least_angstrom": 4.15, "mean_angstrom": 4.17, "film_atoms": 10, "film_atoms_near_the_least": 10, "near_means_within_angstrom": 0.35}, "Al–Zr": {"least_angstrom": 2.83, "mean_angstrom": 2.85, "film_atoms": 10, "film_atoms_near_the_least": 10, "near_means_within_angstrom": 0.35}}, "in_the_top_angstrom_of_a_cell_of_the_bare_face": "1 Zr", "area_angstrom2": 78.0, "film_principal_strains": [0.0094, -0.0287], "angle_as_laid_between_film_shortest_in_plane_bond_and_face_shortest_repeat_degrees": 0.0, "k_mesh": [5, 2, 1], "structure_relaxed_by_PET_MAD": {"cell_angstrom": [[-0.0, 5.48, 0.0], [-14.238, -2.74, 0.0], [0.0, 0.0, 28.26]], "elements": ["B", "B", "B", "B", "B", "B", "B", "B", "B", "B", "B", "B", "B", "B", "B", "B", "B", "B", "Zr", "Zr", "Zr", "Zr", "Zr", "Zr", "Zr", "Zr", "Zr", "B", "B", "B", "B", "B", "B", "B", "B", "B", "B", "B", "B", "B", "B", "B", "B", "B", "B", "Zr", "Zr", "Zr", "Zr", "Zr", "Zr", "Zr", "Zr", "Zr", "B", "B", "B", "B", "B", "B", "B", "B", "B", "B", "B", "B", "B", "B", "B", "B", "B", "B", "Zr", "Zr", "Zr", "Zr", "Zr", "Zr", "Zr", "Zr", "Zr", "Al", "Al", "Al", "Al", "Al", "Al", "Al", "Al", "Al", "Al", "Al", "Al", "Al", "Al", "Al", "Al", "Al", "Al", "Al", "Al", "Al", "Al", "Al", "Al", "Al", "Al", "Al", "Al", "Al", "Al", "Al", "Al", "Al", "Al", "Al", "Al", "Al", "Al", "Al", "Al"], "positions_angstrom": [[-12.654, 1.827, 5.5], [-9.491, 1.827, 5.5], [-11.073, -0.913, 5.5], [-6.327, 1.827, 5.5], [-7.909, -0.913, 5.5], [-3.163, 1.827, 5.5], [-4.745, 4.567, 5.5], [-14.236, -0.913, 5.5], [-1.581, 4.567, 5.5], [-11.074, 0.914, 5.5], [-7.91, 0.914, 5.5], [-9.492, -1.826, 5.5], [-4.747, 0.914, 5.5], [-6.328, 3.654, 5.5], [-1.583, 0.914, 5.5], [-3.165, 3.654, 5.5], [-12.656, -1.826, 5.5], [-0.001, 3.654, 5.5], [-12.656, 0.0, 7.142], [-9.492, 0.0, 7.142], [-11.074, 2.74, 7.142], [-6.328, 0.0, 7.142], [-7.91, 2.74, 7.142], [-3.164, 0.0, 7.142], [-4.746, 2.74, 7.142], [-14.238, -2.74, 7.142], [-1.582, 2.74, 7.142], [-12.656, 1.827, 8.954], [-9.492, 1.827, 8.954], [-11.074, -0.913, 8.954], [-6.328, 1.827, 8.954], [-7.91, -0.913, 8.954], [-3.164, 1.827, 8.954], [-4.746, -0.913, 8.954], [-0.0, 1.827, 8.954], [-1.582, 4.567, 8.954], [-11.074, 0.913, 8.954], [-7.91, 0.913, 8.954], [-9.492, 3.653, 8.954], [-4.746, 0.913, 8.954], [-6.328, 3.653, 8.954], [-1.582, 0.913, 8.954], [-3.164, 3.653, 8.954], [-12.656, -1.827, 8.954], [0.0, 3.653, 8.954], [-12.656, 0.001, 10.732], [-9.49, 0.001, 10.733], [-11.074, 2.741, 10.732], [-6.326, 0.001, 10.734], [-7.911, 2.741, 10.734], [-3.163, 0.001, 10.734], [-4.748, 2.741, 10.734], [0.0, 0.001, 10.732], [-1.584, 2.741, 10.732], [-12.656, 1.833, 12.513], [-9.496, 1.831, 12.516], [-11.071, -0.918, 12.515], [-6.336, 1.828, 12.518], [-7.903, -0.916, 12.518], [-3.171, 1.824, 12.517], [-4.737, 4.568, 12.517], [-14.241, -0.918, 12.515], [-1.577, 4.572, 12.515], [-11.07, 0.92, 12.516], [-7.902, 0.918, 12.518], [-9.496, -1.828, 12.515], [-4.737, 0.914, 12.517], [-6.336, 3.655, 12.517], [-1.576, 0.911, 12.514], [-3.17, 3.658, 12.517], [-12.655, -1.83, 12.512], [-0.002, 3.66, 12.515], [-12.655, 0.002, 14.18], [-9.466, 0.002, 14.199], [-11.095, 2.742, 14.311], [-6.271, 0.001, 14.241], [-7.962, 2.742, 14.287], [-3.107, 0.001, 14.287], [-4.797, 2.742, 14.236], [0.025, 0.001, 14.31], [-1.604, 2.742, 14.197], [-6.946, 4.096, 16.664], [-9.79, 4.087, 16.659], [-12.653, 4.086, 16.652], [-15.518, 4.088, 16.657], [-18.369, 4.096, 16.66], [-6.964, 6.853, 16.663], [-9.8, 6.871, 16.66], [-12.655, 1.395, 16.652], [-15.512, 1.392, 16.659], [-18.353, 1.374, 16.663], [-5.534, 2.737, 18.708], [-8.386, 2.738, 18.698], [-11.234, 2.738, 18.685], [-14.077, 2.739, 18.684], [-16.924, 2.739, 18.694], [-5.536, 5.478, 18.707], [-8.387, 5.477, 18.714], [-11.232, 5.478, 18.71], [-14.073, 5.478, 18.709], [-16.919, 5.478, 18.712], [-6.957, 4.111, 20.765], [-9.805, 4.111, 20.765], [-12.652, 4.111, 20.765], [-15.5, 4.111, 20.765], [-18.348, 4.111, 20.765], [-6.957, 6.851, 20.765], [-9.805, 6.851, 20.765], [-12.652, 1.371, 20.765], [-15.5, 1.371, 20.765], [-18.348, 1.371, 20.765], [-5.534, 2.741, 22.76], [-8.381, 2.741, 22.76], [-11.229, 2.741, 22.76], [-14.076, 2.741, 22.76], [-16.924, 2.741, 22.76], [-5.534, 5.481, 22.76], [-8.381, 5.481, 22.76], [-11.229, 5.481, 22.76], [-14.076, 5.481, 22.76], [-16.924, 5.481, 22.76]]}, "structure_relaxed_by_DFT": {"cell_angstrom": [[-0.0, 5.48, 0.0], [-14.238, -2.74, 0.0], [0.0, 0.0, 28.26]], "elements": ["B", "B", "B", "B", "B", "B", "B", "B", "B", "B", "B", "B", "B", "B", "B", "B", "B", "B", "Zr", "Zr", "Zr", "Zr", "Zr", "Zr", "Zr", "Zr", "Zr", "B", "B", "B", "B", "B", "B", "B", "B", "B", "B", "B", "B", "B", "B", "B", "B", "B", "B", "Zr", "Zr", "Zr", "Zr", "Zr", "Zr", "Zr", "Zr", "Zr", "B", "B", "B", "B", "B", "B", "B", "B", "B", "B", "B", "B", "B", "B", "B", "B", "B", "B", "Zr", "Zr", "Zr", "Zr", "Zr", "Zr", "Zr", "Zr", "Zr", "Al", "Al", "Al", "Al", "Al", "Al", "Al", "Al", "Al", "Al", "Al", "Al", "Al", "Al", "Al", "Al", "Al", "Al", "Al", "Al", "Al", "Al", "Al", "Al", "Al", "Al", "Al", "Al", "Al", "Al", "Al", "Al", "Al", "Al", "Al", "Al", "Al", "Al", "Al", "Al"], "positions_angstrom": [[-12.654, 1.827, 5.5], [-9.491, 1.827, 5.5], [-11.073, -0.913, 5.5], [-6.327, 1.827, 5.5], [-7.909, -0.913, 5.5], [-3.163, 1.827, 5.5], [-4.745, 4.567, 5.5], [-14.236, -0.913, 5.5], [-1.581, 4.567, 5.5], [-11.074, 0.914, 5.5], [-7.91, 0.914, 5.5], [-9.492, -1.826, 5.5], [-4.747, 0.914, 5.5], [-6.328, 3.654, 5.5], [-1.583, 0.914, 5.5], [-3.165, 3.654, 5.5], [-12.656, -1.826, 5.5], [-0.001, 3.654, 5.5], [-12.656, 0.0, 7.142], [-9.492, 0.0, 7.142], [-11.074, 2.74, 7.142], [-6.328, 0.0, 7.142], [-7.91, 2.74, 7.142], [-3.164, 0.0, 7.142], [-4.746, 2.74, 7.142], [-14.238, -2.74, 7.142], [-1.582, 2.74, 7.142], [-12.656, 1.827, 8.954], [-9.492, 1.827, 8.954], [-11.074, -0.913, 8.954], [-6.328, 1.827, 8.954], [-7.91, -0.913, 8.954], [-3.164, 1.827, 8.954], [-4.746, -0.913, 8.954], [0.0, 1.827, 8.954], [-1.582, 4.567, 8.954], [-11.074, 0.913, 8.954], [-7.91, 0.913, 8.954], [-9.492, 3.653, 8.954], [-4.746, 0.913, 8.954], [-6.328, 3.653, 8.954], [-1.582, 0.913, 8.954], [-3.164, 3.653, 8.954], [-12.656, -1.827, 8.954], [0.0, 3.653, 8.954], [-12.656, -0.0, 10.736], [-9.49, -0.0, 10.736], [-11.074, 2.74, 10.734], [-6.326, -0.0, 10.735], [-7.912, 2.74, 10.734], [-3.162, -0.0, 10.734], [-4.748, 2.74, 10.735], [0.0, -0.0, 10.734], [-1.584, 2.74, 10.736], [-12.656, 1.832, 12.502], [-9.496, 1.83, 12.502], [-11.071, -0.917, 12.502], [-6.334, 1.828, 12.502], [-7.904, -0.916, 12.502], [-3.17, 1.824, 12.502], [-4.74, 4.568, 12.502], [-14.24, -0.918, 12.502], [-1.578, 4.57, 12.502], [-11.071, 0.917, 12.502], [-7.904, 0.915, 12.502], [-9.496, -1.831, 12.502], [-4.74, 0.912, 12.502], [-6.334, 3.652, 12.502], [-1.578, 0.909, 12.502], [-3.17, 3.655, 12.502], [-12.656, -1.832, 12.502], [-0.003, 3.657, 12.502], [-12.656, -0.0, 14.166], [-9.465, -0.001, 14.179], [-11.09, 2.74, 14.264], [-6.285, -0.001, 14.21], [-7.95, 2.74, 14.244], [-3.124, -0.001, 14.243], [-4.79, 2.74, 14.212], [0.016, -0.001, 14.264], [-1.61, 2.74, 14.18], [-6.959, 4.105, 16.631], [-9.803, 4.091, 16.628], [-12.653, 4.086, 16.626], [-15.504, 4.091, 16.628], [-18.348, 4.105, 16.632], [-6.952, 6.861, 16.631], [-9.8, 6.87, 16.628], [-12.654, 1.395, 16.625], [-15.508, 1.39, 16.628], [-18.355, 1.38, 16.631], [-5.535, 2.741, 18.667], [-8.383, 2.741, 18.643], [-11.23, 2.741, 18.627], [-14.078, 2.741, 18.627], [-16.925, 2.741, 18.643], [-5.536, 5.482, 18.667], [-8.384, 5.482, 18.686], [-11.232, 5.482, 18.699], [-14.076, 5.481, 18.7], [-16.924, 5.48, 18.687], [-6.958, 4.108, 20.701], [-9.806, 4.108, 20.701], [-12.654, 4.108, 20.701], [-15.501, 4.108, 20.701], [-18.349, 4.108, 20.701], [-6.958, 6.848, 20.701], [-9.806, 6.848, 20.701], [-12.654, 1.368, 20.701], [-15.501, 1.368, 20.701], [-18.349, 1.368, 20.701], [-5.535, 2.738, 22.696], [-8.382, 2.738, 22.696], [-11.23, 2.738, 22.696], [-14.077, 2.738, 22.696], [-16.925, 2.738, 22.696], [-5.535, 5.478, 22.696], [-8.382, 5.478, 22.696], [-11.23, 5.478, 22.696], [-14.077, 5.478, 22.696], [-16.925, 5.478, 22.696]]}, "work_of_adhesion_is_capped": "The calculated work to part is larger than the metal's own work of cohesion, so the work of adhesion is the latter. The work to part is the interface's, and a margin of under about 0.1 J/m² doesn't settle which would break first.", "run_times": ["search of a film's placings with PET-MAD (121 atoms): 50 s on 16 vCPUs (AMD EPYC).", "r²SCAN+rVV10 relaxation of a slab, 5 runs (40 to 121 atoms): 31 to 179 s each on 16 vCPUs (AMD EPYC, Intel Xeon)."]}